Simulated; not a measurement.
{"formula": "K2Cd(N3)4", "space_group": "C2/m", "property": "Seebeck coefficient against doping and temperature", "of": {"carriers": "electrons"}, "method": {"name": "Boltzmann equation at a constant relaxation time, on HSE06's bands with spin–orbit coupling, as our own script fitted them to its levels and r²SCAN's", "program": "The DFT code and BoltzTraP2 26.3.1", "known_error": "In our only tests with gaps over 1 eV in r²SCAN, on three oxides and TiCoSb, whose gaps reach 2.2 eV, it fell short of all 14 measured coefficients, typically by a third. Our checks add no k-points between the lines that a note describes, so a value can occasionally be off by several times what they show, above all where many bands cross near an edge, as in a supercell."}, "notes": ["Each mass is that of one parabolic band with as many electrons and the same conductivity or Seebeck coefficient.", "The values without an axis are for grains of all orientations side by side. In so low a symmetry the axes are the conductivity's principal ones, which are found anew at each doping and temperature.", "While one sign of carrier conducts, the coefficient depends on how the relaxation time changes with energy, and not on its length. The second set of values has scattering in proportion to the density of states, which in doped crystals missed measurements by more, nearly always falling short, and sometimes had the wrong sign.", "The highest power factor is sought among the dopings of 10¹⁷ to 10²¹ per cm³ that give the coefficient the carriers' own sign, and leave the Fermi level within 0.5 eV of the gap.", "Doping only moves the Fermi level in the static crystal's bands, which is crude at 10²¹ per cm³. Phonon drag and polarons are left out, and whether the crystal can be so doped or so heated isn't calculated.", "The remaining notes are on the crystal's structure and ground state.", "r²SCAN makes azides too stable beside N₂. So an azide can seem stable though the real one would release energy by giving off N₂.", "The gap in r²SCAN is typically 20 to 30% too narrow, by our tests."], "values": {"net_doping_per_cm3": [1e+18, 1e+19, 1e+20, 1e+21], "seebeck_coefficient_microvolt_per_K": {"300 K": [-701, -502, -304, -105], "600 K": [-742, -544, -345, -139], "900 K": [-761, -562, -363, -157]}, "seebeck_coefficient_with_scattering_by_density_of_states_microvolt_per_K": {"300 K": [-716, -518, -323, -139], "600 K": [-775, -576, -378, -172], "900 K": [-790, -592, -393, -185]}, "seebeck_coefficient_by_axis_microvolt_per_K": {"best conducting": {"300 K": [-711, -512, -314, -110], "600 K": [-748, -550, -350, -144], "900 K": [-764, -566, -367, -160]}, "second": {"300 K": [-665, -467, -269, -82], "600 K": [-719, -521, -322, -125], "900 K": [-747, -548, -350, -149]}, "third": {"300 K": [-686, -487, -290, -78], "600 K": [-718, -519, -319, -107], "900 K": [-735, -536, -337, -132]}}, "conductivity_over_relaxation_time_1e18_per_ohm_m_s": {"300 K": [0.0066, 0.066, 0.66, 6.1], "600 K": [0.0061, 0.061, 0.61, 5.8], "900 K": [0.0058, 0.058, 0.57, 5.5]}, "conductivity_over_relaxation_time_by_axis_1e18_per_ohm_m_s": {"best conducting": {"300 K": [0.015, 0.15, 1.5, 15], "600 K": [0.015, 0.15, 1.5, 14], "900 K": [0.014, 0.14, 1.4, 14]}, "second": {"300 K": [0.0036, 0.036, 0.34, 2.5], "600 K": [0.0026, 0.026, 0.25, 2.2], "900 K": [0.0022, 0.022, 0.22, 2.0]}, "third": {"300 K": [0.0014, 0.014, 0.13, 1.1], "600 K": [0.0011, 0.011, 0.11, 0.88], "900 K": [0.00091, 0.0091, 0.089, 0.76]}}, "fermi_level_above_the_conduction_band_bottom_eV": {"300 K": [-0.16, -0.1, -0.03, 0.05], "600 K": [-0.35, -0.23, -0.11, 0.04], "900 K": [-0.55, -0.37, -0.19, 0.02]}, "conductivity_mass_in_electron_masses": {"300 K": [4.3, 4.3, 4.3, 4.6], "600 K": [4.6, 4.6, 4.7, 4.8], "900 K": [4.9, 4.9, 4.9, 5.1]}, "seebeck_mass_in_electron_masses": {"300 K": [5.0, 5.0, 4.9, 3.8], "600 K": [3.4, 3.4, 3.4, 2.7], "900 K": [2.6, 2.6, 2.6, 2.2]}, "highest_power_factor_over_relaxation_time_1e10_W_per_m_K2_s": {"300 K": 8.8, "600 K": 12, "900 K": 14}, "doping_at_that_power_factor_per_cm3": {"300 K": 4e+20, "600 K": 6e+20, "900 K": 7e+20}, "seebeck_coefficient_at_that_power_factor_microvolt_per_K": {"300 K": -179, "600 K": -185, "900 K": -189}, "gap_of_these_bands_eV": 4.14}, "structure": {"cell": {"a": 14.357, "b": 3.804, "c": 8.775, "beta": 93.16}, "sites": [["K", "4i", 0.346, 0, 0.3263], ["Cd", "2a", 0, 0, 0], ["N", "4i", 0.0022, 0, 0.7345], ["N", "4i", 0.0676, 0, 0.3447], ["N", "4i", 0.1347, 0, 0.4255], ["N", "4i", 0.2541, 0, 0.851], ["N", "4i", 0.3256, 0, 0.9178], ["N", "4i", 0.3987, 0, 0.9894]], "relaxed_in": "r²SCAN", "starting_structure": "a calculated one from the Materials Project"}, "ground_state": {"method": "r²SCAN", "program": "dft", "energy_above_hull_meV_per_atom": 208, "magnetic_order": "none"}, "notes_on_the_results": {"notes": ["The bands are r²SCAN's, corrected by a fit to HSE06's own levels at 39 k-points. Near the edges the fit misses a point that is left out of it by about 2 meV, on average.", "The bands have a gap of 4.14 eV, against a gap of 3.31 eV in r²SCAN with spin–orbit coupling.", "Within 0.3 eV of their bottom, the conduction bands have minima at a point near k = (0.01, 0.49, 0) (2 valleys). Here k is in the reciprocal axes of the conventional cell. Valleys with a barrier of under 15 meV between them count as one. Where two bands cross, the interpolation can make the crossing look like a valley.", "The sums count the calculated bands' states within 1.2 eV of the band edges, with BoltzTraP2's limit on the Fermi function's argument (fd._FD_XMAX) set to 60. For the second set, our script finds the mean squared velocity at each energy in bins of 0.005 meV, on up to eight randomly shifted k-meshes.", "BoltzTraP2 interpolated the bands from 1,745 k-points that symmetry leaves distinct, and misses further points near the edges by about 1 meV. The crystal's lattice planes lie up to 8.8 Å apart, so each k-point near a band edge was put on a line of 16 across the zone, at right angles to those planes. As a check, the sums were repeated with lines of half as many, and with a Fourier series that is smoother from one line to the next, each time with other random shifts. That changes the given tables of Seebeck coefficients and conductivities by 2% or less, with a coefficient's size taken as at least 86 μV/K and at most 500."]}, "run_times": {"this_property": ["r²SCAN+SOC single point with band energies, 4 runs (15 atoms, 40 k-points): from 6 s (bands at 9 k-points) to 28 s (bands at 27 k-points) on 16 vCPUs, summing to 81 s.", "Gaussian-process model of a hybrid's correction to the bands, 3 runs: 1 to 2 s each on 4 vCPUs (Intel Xeon), summing to 4 s.", "HSE06+SOC single point with band energies, 2 runs (15 atoms, 25 k-points, light settings): 66 s (bands at 12 k-points) and 2.9 min (bands at 18 k-points) on 16 vCPUs.", "r²SCAN+SOC single point with band energies, 11 runs (15 atoms, 40 k-points): from 20 s to 2.4 min (both of those: bands at 146 k-points) on 16 vCPUs (Intel Xeon), summing to 13 min.", "BoltzTraP2, band interpolation and Boltzmann transport, 3 runs (15 atoms, 9 bands): from 12 s (877 irreducible k-points) to 22 s (1,745 irreducible k-points) on 4 vCPUs (Intel Xeon), summing to 53 s.", "BoltzTraP2, band interpolation and search for valleys (15 atoms, 9 bands, 147 irreducible k-points): 3 s on 4 vCPUs (Intel Xeon).", "Together these used 4.9 vCPU-hours."]}}